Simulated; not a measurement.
{"formula": "Ba5Rh2Zn5", "space_group": "C2/m", "property": "Bader charges", "method": {"name": "r²SCAN, with Bader's analysis of the density", "program": "our DFT code", "known_error": "In our tests on over 100 crystals, our DFT code's and VASP's mean charges of an element differed by 0.01 e in the median, and by about 0.3 e at most, in perchlorates, where our DFT code's match a calculation with all the electrons."}, "notes": ["Sites are numbered by element in the order of the structure's list, and are given only where an element's atoms differ by 0.05 e or more.", "A Bader charge is not an oxidation state: in a salt it's usually smaller, and in an alloy it also counts how the atoms share the space.", "Our own script averages the atoms' charges, and gives any maximum of the density on a bond between two like atoms of a non-metal or metalloid to those atoms.", "Electrons between the atoms, as in an electride, count as an atom's unless the density has a maximum there."], "structure": {"cell": {"a": 17.237, "b": 4.388, "c": 12.61, "beta": 128.92}, "sites": [["Ba", "2a", 0, 0, 0], ["Ba", "4i", 0.308, 0, 0.4235], ["Ba", "4i", 0.3886, 0, 0.1924], ["Rh", "4i", 0.3873, 0, 0.7412], ["Zn", "2c", 0, 0, 0.5], ["Zn", "4i", 0.0751, 0, 0.3134], ["Zn", "4i", 0.2983, 0, 0.8386]], "relaxed_in": "r²SCAN", "starting_structure": "a calculated one from the Alexandria database"}, "values": {"mean_charges_e": {"Ba": 1.12, "Rh": -1.23, "Zn": -0.63}, "charges_of_unlike_sites_e": {"Zn1": -0.89, "Zn2": -0.37, "Zn3": -0.76}, "mean_basin_volumes_Å3": {"Ba": 31.1, "Rh": 29.0, "Zn": 31.5}}, "ground_state": {"method": "r²SCAN", "program": "our DFT code", "energy_above_hull_meV_per_atom": 60, "magnetic_order": "none"}, "run_times": {"this_property": ["Our DFT code, r²SCAN single point with Bader charges (12 atoms, 288 k-points): 20 s on 16 vCPUs (AMD EPYC)."]}}